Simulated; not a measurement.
{"material": "amorphous Mg₀.₇Y₀.₃O₁.₁₅ on 4H-SiC", "family": "amorphous insulators on GaN and silicon carbide", "design": {"channel": "4H-SiC", "host": "Mg", "guest": "Y", "share": 0.3, "nitrogen": 0}, "what": "one periodic stack of amorphous Mg₀.₇Y₀.₃O₁.₁₅ and 4H-SiC(0001), with two interfaces", "formula": "Mg37Y16C120H24O73Si120", "method": "Quenched from the melt with the learned potential PET-MAD, and partly relaxed in r²SCAN with the channel's inner planes held. The barriers use this stack's line-up, HSE06 edges for the channel, and dielectric-dependent PBE0 edges for the vibrating glass. The channel is two mirrored halves, whose backs are capped with hydrogen and face each other across a gap.", "check_against_measurements": {"summary": "Barriers for holes were compared with 18 photoemission values from three groups, mostly of simple oxides on GaN. A change of insulator within one group's values was 0.63 eV off, against 1.03 eV for predicting no change, but among the metal oxides alone it was hardly better than predicting no change. Barriers for electrons failed the same check (1.6 eV off, no better than no change), and oxynitrides, the interface's own dipole and the other properties are unchecked.", "properties": {"barrier for holes": {"bar": "missed, with an error in a change of 0.63 eV, where 0.5 was allowed and predicting no change gives 1.03", "least_change_taken_as_resolved": "0.65 eV"}}, "failed": {"barrier for electrons": "an error in a change of 1.63 eV, against a bar of 0.50 and 1.60 for predicting no change"}}, "known_limit": "Against 12 measured cases on GaN and SiC, ten of this method's conduction edges were within about 0.8 eV, as often high as low. MgO's was about 3 eV too low, and that of an oxide of Al and Ti 1.5 eV too high. So a change in the barrier for electrons between insulators was no better than predicting none.", "caveats": ["By our own rule, a cell is partly crystallised if its cations' strongest Bragg peak is over half a perfect crystal's. Glassy ones have 0.15 to 0.4 of it, and some lie between.", "The hybrid's gaps of these glasses can miss those of real films by about 2 eV either way. Silica's is 9.9 eV against a measured 8.9 (Afanas'ev and Stesmans, 2000), and MgO's barriers on GaN are 2.3 eV for holes and 0.1 for electrons, against a measured 1.2 and 2.8 (Supardan and colleagues, 2019)."], "why_null": "On GaN, this method put the conduction edge about 3 eV too low for MgO, and 1.5 eV too high for an oxide of Al and Ti, so it gives no barrier for electrons for insulators like those.", "quench_ps": 13.8, "partly_crystallised": false, "strongest_bragg_peak_of_the_cations": 0.303, "barriers_ev": {"electrons": null, "holes": 2.51}, "r2scan_gap_at_one_k_point_ev": 2.031, "largest_force_left_ev_angstrom": 0.355, "structure_from_learned_potential": {"lattice_angstrom": [[9.228, 5.328, 0.0], [-9.228, 5.328, 0.0], [0.0, 0.0, 46.453]], "sites_fractional": [["Si", 0.9987, 0.5013, 0.5908], ["Si", 0.1641, 0.8319, 0.5902], ["Si", 0.0012, 0.0015, 0.5912], ["Si", 0.1668, 0.3346, 0.5902], ["Si", 0.3329, 0.6663, 0.5909], ["Si", 0.3359, 0.1674, 0.5892], ["Si", 0.5013, 0.5003, 0.5892], ["Si", 0.6666, 0.8337, 0.5894], ["Si", 0.4995, 0.9981, 0.5902], ["Si", 0.6676, 0.333, 0.5911], ["Si", 0.8293, 0.6677, 0.5921], ["Si", 0.8351, 0.167, 0.5904], ["C", 0.1657, 0.6663, 0.577], ["C", 0.3324, 0.9983, 0.5767], ["C", 0.168, 0.1681, 0.5768], ["C", 0.3333, 0.5004, 0.5767], ["C", 0.4989, 0.8325, 0.5766], ["C", 0.5018, 0.3334, 0.5764], ["C", 0.6667, 0.6674, 0.5764], ["C", 0.8348, 0.0009, 0.5768], ["C", 0.6669, 0.1654, 0.577], ["C", 0.8328, 0.5019, 0.5776], ["C", 0.9981, 0.8328, 0.5775], ["C", 0.0001, 0.3351, 0.577], ["Si", 0.1663, 0.6665, 0.536], ["Si", 0.333, 0.9995, 0.5358], ["Si", 0.1668, 0.1669, 0.5359], ["Si", 0.3332, 0.5001, 0.5359], ["Si", 0.4996, 0.8331, 0.5358], ["Si", 0.5005, 0.3333, 0.5357], ["Si", 0.6671, 0.6668, 0.5358], ["Si", 0.8337, 0.0003, 0.536], ["Si", 0.6667, 0.1664, 0.5361], ["Si", 0.8332, 0.5006, 0.5364], ["Si", 0.9993, 0.833, 0.5363], ["Si", 0.9999, 0.3338, 0.536], ["C", 0.1667, 0.5, 0.5223], ["C", 0.3333, 0.8333, 0.5223], ["C", 0.1667, 1.0, 0.5223], ["C", 0.3333, 0.3333, 0.5223], ["C", 0.5, 0.6667, 0.5223], ["C", 0.5, 0.1667, 0.5223], ["C", 0.6667, 0.5, 0.5223], ["C", 0.8333, 0.8333, 0.5223], ["C", 0.6667, 1.0, 0.5223], ["C", 0.8333, 0.3333, 0.5223], ["C", 0.0, 0.6667, 0.5223], ["C", 0.0, 0.1667, 0.5223], ["Si", 0.1667, 0.5, 0.4815], ["Si", 0.3333, 0.8333, 0.4815], ["Si", 0.1667, 1.0, 0.4815], ["Si", 0.3333, 0.3333, 0.4815], ["Si", 0.5, 0.6667, 0.4815], ["Si", 0.5, 0.1667, 0.4815], ["Si", 0.6667, 0.5, 0.4815], ["Si", 0.8333, 0.8333, 0.4815], ["Si", 0.6667, 1.0, 0.4815], ["Si", 0.8333, 0.3333, 0.4815], ["Si", 0.0, 0.6667, 0.4815], ["Si", 0.0, 0.1667, 0.4815], ["C", 0.1667, 0.6667, 0.468], ["C", 0.3333, 0.0, 0.468], ["C", 0.1667, 0.1667, 0.468], ["C", 0.3333, 0.5, 0.468], ["C", 0.5, 0.8333, 0.468], ["C", 0.5, 0.3333, 0.468], ["C", 0.6667, 0.6667, 0.468], ["C", 0.8333, 0.0, 0.468], ["C", 0.6667, 0.1667, 0.468], ["C", 0.8333, 0.5, 0.468], ["C", 0.0, 0.8333, 0.468], ["C", 0.0, 0.3333, 0.468], ["Si", 0.1667, 0.6667, 0.4273], ["Si", 0.3333, 0.0, 0.4273], ["Si", 0.1667, 0.1667, 0.4273], ["Si", 0.3333, 0.5, 0.4273], ["Si", 0.5, 0.8333, 0.4273], ["Si", 0.5, 0.3333, 0.4273], ["Si", 0.6667, 0.6667, 0.4273], ["Si", 0.8333, 0.0, 0.4273], ["Si", 0.6667, 0.1667, 0.4273], ["Si", 0.8333, 0.5, 0.4273], ["Si", 0.0, 0.8333, 0.4273], ["Si", 0.0, 0.3333, 0.4273], ["C", 1.0, 0.5, 0.4139], ["C", 0.1667, 0.8333, 0.4139], ["C", 0.0, 0.0, 0.4139], ["C", 0.1667, 0.3333, 0.4139], ["C", 0.3333, 0.6667, 0.4139], ["C", 0.3333, 0.1667, 0.4139], ["C", 0.5, 0.5, 0.4139], ["C", 0.6667, 0.8333, 0.4139], ["C", 0.5, 1.0, 0.4139], ["C", 0.6667, 0.3333, 0.4139], ["C", 0.8333, 0.6667, 0.4139], ["C", 0.8333, 0.1667, 0.4139], ["Si", 1.0, 0.5, 0.3731], ["Si", 0.1667, 0.8333, 0.3731], ["Si", 0.0, 0.0, 0.3731], ["Si", 0.1667, 0.3333, 0.3731], ["Si", 0.3333, 0.6667, 0.3731], ["Si", 0.3333, 0.1667, 0.3731], ["Si", 0.5, 0.5, 0.3731], ["Si", 0.6667, 0.8333, 0.3731], ["Si", 0.5, 1.0, 0.3731], ["Si", 0.6667, 0.3333, 0.3731], ["Si", 0.8333, 0.6667, 0.3731], ["Si", 0.8333, 0.1667, 0.3731], ["C", 0.1667, 0.6667, 0.3595], ["C", 0.3333, 0.0, 0.3595], ["C", 0.1667, 0.1667, 0.3595], ["C", 0.3333, 0.5, 0.3595], ["C", 0.5, 0.8333, 0.3595], ["C", 0.5, 0.3333, 0.3595], ["C", 0.6667, 0.6667, 0.3595], ["C", 0.8333, 0.0, 0.3595], ["C", 0.6667, 0.1667, 0.3595], ["C", 0.8333, 0.5, 0.3595], ["C", 0.0, 0.8333, 0.3595], ["C", 0.0, 0.3333, 0.3595], ["H", 0.1667, 0.6667, 0.3365], ["H", 0.3333, 0.0, 0.3365], ["H", 0.1667, 0.1667, 0.3365], ["H", 0.3333, 0.5, 0.3365], ["H", 0.5, 0.8333, 0.3365], ["H", 0.5, 0.3333, 0.3365], ["H", 0.6667, 0.6667, 0.3365], ["H", 0.8333, 0.0, 0.3365], ["H", 0.6667, 0.1667, 0.3365], ["H", 0.8333, 0.5, 0.3365], ["H", 0.0, 0.8333, 0.3365], ["H", 0.0, 0.3333, 0.3365], ["Si", 0.0026, 0.5024, 0.9981], ["Si", 0.1637, 0.8314, 0.0], ["Si", 0.0031, 0.0042, 0.0003], ["Si", 0.1675, 0.3362, 0.9998], ["Si", 0.3363, 0.6704, 0.9997], ["Si", 0.3359, 0.1756, 0.0017], ["Si", 0.5032, 0.5053, 0.0012], ["Si", 0.67, 0.8349, 0.0003], ["Si", 0.5053, 0.0059, 0.0009], ["Si", 0.6714, 0.3397, 0.0002], ["Si", 0.834, 0.6682, 0.9993], ["Si", 0.834, 0.1679, 0.9999], ["C", 0.1687, 0.6683, 0.0129], ["C", 0.3334, 0.0021, 0.0124], ["C", 0.1677, 0.1705, 0.0142], ["C", 0.3346, 0.5032, 0.0133], ["C", 0.5023, 0.8369, 0.0134], ["C", 0.5047, 0.3388, 0.0142], ["C", 0.6699, 0.6692, 0.014], ["C", 0.8355, 0.0023, 0.0136], ["C", 0.6693, 0.1717, 0.0137], ["C", 0.8374, 0.504, 0.013], ["C", 0.0004, 0.835, 0.0132], ["C", 0.0007, 0.3358, 0.013], ["Si", 0.1668, 0.6666, 0.0539], ["Si", 0.333, 0.9999, 0.054], ["Si", 0.1664, 0.1674, 0.0545], ["Si", 0.3332, 0.5005, 0.0542], ["Si", 0.5003, 0.8338, 0.0542], ["Si", 0.5011, 0.3345, 0.0546], ["Si", 0.6676, 0.6671, 0.0544], ["Si", 0.8338, 0.0005, 0.0542], ["Si", 0.6674, 0.1677, 0.0544], ["Si", 0.8342, 0.5007, 0.0539], ["Si", 0.9997, 0.8333, 0.0541], ["Si", 0.0, 0.3339, 0.0538], ["C", 0.1667, 0.5, 0.0676], ["C", 0.3333, 0.8333, 0.0676], ["C", 0.1667, 1.0, 0.0676], ["C", 0.3333, 0.3333, 0.0676], ["C", 0.5, 0.6667, 0.0676], ["C", 0.5, 0.1667, 0.0676], ["C", 0.6667, 0.5, 0.0676], ["C", 0.8333, 0.8333, 0.0676], ["C", 0.6667, 1.0, 0.0676], ["C", 0.8333, 0.3333, 0.0676], ["C", 0.0, 0.6667, 0.0676], ["C", 0.0, 0.1667, 0.0676], ["Si", 0.1667, 0.5, 0.1084], ["Si", 0.3333, 0.8333, 0.1084], ["Si", 0.1667, 1.0, 0.1084], ["Si", 0.3333, 0.3333, 0.1084], ["Si", 0.5, 0.6667, 0.1084], ["Si", 0.5, 0.1667, 0.1084], ["Si", 0.6667, 0.5, 0.1084], ["Si", 0.8333, 0.8333, 0.1084], ["Si", 0.6667, 1.0, 0.1084], ["Si", 0.8333, 0.3333, 0.1084], ["Si", 0.0, 0.6667, 0.1084], ["Si", 0.0, 0.1667, 0.1084], ["C", 0.1667, 0.6667, 0.122], ["C", 0.3333, 0.0, 0.122], ["C", 0.1667, 0.1667, 0.122], ["C", 0.3333, 0.5, 0.122], ["C", 0.5, 0.8333, 0.122], ["C", 0.5, 0.3333, 0.122], ["C", 0.6667, 0.6667, 0.122], ["C", 0.8333, 0.0, 0.122], ["C", 0.6667, 0.1667, 0.122], ["C", 0.8333, 0.5, 0.122], ["C", 0.0, 0.8333, 0.122], ["C", 0.0, 0.3333, 0.122], ["Si", 0.1667, 0.6667, 0.1626], ["Si", 0.3333, 0.0, 0.1626], ["Si", 0.1667, 0.1667, 0.1626], ["Si", 0.3333, 0.5, 0.1626], ["Si", 0.5, 0.8333, 0.1626], ["Si", 0.5, 0.3333, 0.1626], ["Si", 0.6667, 0.6667, 0.1626], ["Si", 0.8333, 0.0, 0.1626], ["Si", 0.6667, 0.1667, 0.1626], ["Si", 0.8333, 0.5, 0.1626], ["Si", 0.0, 0.8333, 0.1626], ["Si", 0.0, 0.3333, 0.1626], ["C", 1.0, 0.5, 0.176], ["C", 0.1667, 0.8333, 0.176], ["C", 0.0, 0.0, 0.176], ["C", 0.1667, 0.3333, 0.176], ["C", 0.3333, 0.6667, 0.176], ["C", 0.3333, 0.1667, 0.176], ["C", 0.5, 0.5, 0.176], ["C", 0.6667, 0.8333, 0.176], ["C", 0.5, 1.0, 0.176], ["C", 0.6667, 0.3333, 0.176], ["C", 0.8333, 0.6667, 0.176], ["C", 0.8333, 0.1667, 0.176], ["Si", 1.0, 0.5, 0.2168], ["Si", 0.1667, 0.8333, 0.2168], ["Si", 0.0, 0.0, 0.2168], ["Si", 0.1667, 0.3333, 0.2168], ["Si", 0.3333, 0.6667, 0.2168], ["Si", 0.3333, 0.1667, 0.2168], ["Si", 0.5, 0.5, 0.2168], ["Si", 0.6667, 0.8333, 0.2168], ["Si", 0.5, 1.0, 0.2168], ["Si", 0.6667, 0.3333, 0.2168], ["Si", 0.8333, 0.6667, 0.2168], ["Si", 0.8333, 0.1667, 0.2168], ["C", 0.1667, 0.6667, 0.2304], ["C", 0.3333, 0.0, 0.2304], ["C", 0.1667, 0.1667, 0.2304], ["C", 0.3333, 0.5, 0.2304], ["C", 0.5, 0.8333, 0.2304], ["C", 0.5, 0.3333, 0.2304], ["C", 0.6667, 0.6667, 0.2304], ["C", 0.8333, 0.0, 0.2304], ["C", 0.6667, 0.1667, 0.2304], ["C", 0.8333, 0.5, 0.2304], ["C", 0.0, 0.8333, 0.2304], ["C", 0.0, 0.3333, 0.2304], ["H", 0.1667, 0.6667, 0.2534], ["H", 0.3333, 0.0, 0.2534], ["H", 0.1667, 0.1667, 0.2534], ["H", 0.3333, 0.5, 0.2534], ["H", 0.5, 0.8333, 0.2534], ["H", 0.5, 0.3333, 0.2534], ["H", 0.6667, 0.6667, 0.2534], ["H", 0.8333, 0.0, 0.2534], ["H", 0.6667, 0.1667, 0.2534], ["H", 0.8333, 0.5, 0.2534], ["H", 0.0, 0.8333, 0.2534], ["H", 0.0, 0.3333, 0.2534], ["Mg", 0.1127, 0.6176, 0.7631], ["Mg", 0.4107, 0.7383, 0.8928], ["O", 0.1792, 0.3817, 0.8553], ["O", 0.8483, 0.4944, 0.6873], ["O", 0.9966, 0.1579, 0.9035], ["O", 0.4036, 0.065, 0.7336], ["O", 0.3612, 0.1789, 0.7985], ["O", 0.0953, 0.4332, 0.7511], ["Y", 0.3242, 0.0159, 0.9413], ["O", 0.2555, 0.5532, 0.9098], ["Mg", 0.9888, 0.2063, 0.8432], ["Mg", 0.6795, 0.1871, 0.9421], ["O", 0.0571, 0.5624, 0.8059], ["Mg", 0.8511, 0.4847, 0.9346], ["O", 0.5338, 0.8151, 0.6828], ["O", 0.7806, 0.2613, 0.7424], ["Mg", 0.2388, 0.3785, 0.754], ["O", 0.3408, 0.6729, 0.9639], ["O", 0.6692, 0.324, 0.626], ["O", 0.1652, 0.3378, 0.626], ["Y", 0.0147, 0.0207, 0.7117], ["Mg", 0.8568, 0.6506, 0.7148], ["O", 0.0101, 0.01, 0.9649], ["O", 0.8566, 0.9504, 0.7438], ["O", 0.0295, 0.8243, 0.6968], ["O", 0.225, 0.1994, 0.7349], ["O", 0.5796, 0.0586, 0.7946], ["Mg", 0.3301, 0.8276, 0.649], ["O", 0.7861, 0.008, 0.857], ["O", 0.6623, 0.8247, 0.9655], ["O", 0.1637, 0.1414, 0.6746], ["Mg", 0.9075, 0.3485, 0.8079], ["O", 0.3917, 0.7551, 0.7958], ["O", 0.0951, 0.0973, 0.8424], ["O", 0.6892, 0.6677, 0.7027], ["O", 0.8347, 0.6706, 0.9636], ["Y", 0.6077, 0.6683, 0.6573], ["Mg", 0.1287, 0.1061, 0.8838], ["O", 0.7279, 0.5228, 0.9071], ["O", 0.0138, 0.0122, 0.6262], ["Y", 0.5606, 0.8996, 0.8284], ["Mg", 0.1758, 0.0053, 0.6466], ["O", 0.4941, 0.9927, 0.626], ["O", 0.8801, 0.8266, 0.909], ["O", 0.0107, 0.3371, 0.674], ["O", 0.9261, 0.5851, 0.7472], ["Mg", 0.3694, 0.4701, 0.8744], ["O", 0.2131, 0.0093, 0.9024], ["O", 0.4799, 0.3055, 0.6853], ["Mg", 0.5546, 0.367, 0.8893], ["O", 0.6689, 0.1797, 0.6732], ["O", 0.1526, 0.8249, 0.9638], ["O", 0.3452, 0.1929, 0.9668], ["Mg", 0.5055, 0.1656, 0.6486], ["O", 0.5035, 0.4992, 0.6244], ["Y", 0.5463, 0.218, 0.8198], ["Y", 0.9736, 0.4167, 0.7137], ["O", 0.6053, 0.8207, 0.9101], ["Mg", 0.9026, 0.6805, 0.8862], ["Mg", 0.3823, 0.2057, 0.7581], ["Mg", 0.9907, 0.8449, 0.9435], ["O", 0.8128, 0.285, 0.9106], ["O", 0.3687, 0.866, 0.915], ["Mg", 0.4244, 0.9139, 0.7591], ["O", 0.4414, 0.3332, 0.8545], ["O", 0.8962, 0.3282, 0.8515], ["O", 0.4481, 0.4485, 0.9124], ["Mg", 0.1695, 0.5061, 0.6508], ["Y", 0.9807, 0.6658, 0.6567], ["O", 0.3258, 0.6661, 0.626], ["Mg", 0.998, 0.1704, 0.9455], ["Y", 0.6748, 0.9972, 0.6558], ["O", 0.6751, 0.346, 0.9643], ["O", 0.8438, 0.1703, 0.626], ["Y", 0.665, 0.6667, 0.9306], ["O", 0.8456, 0.0051, 0.6832], ["O", 0.3255, 0.4426, 0.7953], ["Mg", 0.3112, 0.1349, 0.7011], ["Mg", 0.3945, 0.0289, 0.8861], ["O", 0.5732, 0.3795, 0.7438], ["Mg", 0.7378, 0.1759, 0.8737], ["Mg", 0.5035, 0.3434, 0.9443], ["Mg", 0.2232, 0.8367, 0.7048], ["O", 0.8952, 0.7255, 0.8446], ["O", 0.166, 0.3344, 0.9645], ["Mg", 0.1771, 0.6641, 0.9364], ["O", 0.7531, 0.4034, 0.804], ["O", 0.1621, 0.8314, 0.6263], ["Mg", 0.8341, 0.3321, 0.6501], ["O", 0.8287, 0.1628, 0.9647], ["O", 0.2663, 0.7519, 0.7374], ["Y", 0.0331, 0.4109, 0.8915], ["O", 0.8208, 0.6704, 0.6277], ["Y", 0.6062, 0.2287, 0.7126], ["O", 0.9211, 0.1738, 0.8032], ["O", 0.6955, 0.8401, 0.8025], ["Mg", 0.7537, 0.4217, 0.7622], ["O", 0.4067, 0.5481, 0.7362], ["O", 0.0185, 0.6075, 0.9069], ["O", 0.9972, 0.5025, 0.627], ["Mg", 0.3257, 0.4852, 0.942], ["Mg", 0.3607, 0.6615, 0.7061], ["Y", 0.7718, 0.0673, 0.7671], ["Mg", 0.809, 0.955, 0.8965], ["Mg", 0.9012, 0.5884, 0.8196], ["O", 0.516, 0.0149, 0.965], ["Mg", 0.6908, 0.8574, 0.7132], ["O", 0.325, 0.9914, 0.674], ["O", 0.503, 0.5066, 0.9657], ["Y", 0.8901, 0.9128, 0.8271], ["Mg", 0.5094, 0.4761, 0.7126], ["Y", 0.2515, 0.5597, 0.821], ["Y", 0.5183, 0.6798, 0.7721], ["Mg", 0.5136, 0.8495, 0.945], ["O", 0.3873, 0.5228, 0.6783], ["O", 0.54, 0.073, 0.8571], ["O", 0.5096, 0.1963, 0.9156], ["O", 0.1914, 0.6688, 0.6784], ["Mg", 0.2834, 0.2708, 0.8234], ["O", 0.3434, 0.1655, 0.6249], ["O", 0.4219, 0.6806, 0.8545], ["O", 0.0079, 0.5129, 0.9631], ["Mg", 0.0027, 0.1637, 0.6522], ["O", 0.6646, 0.8345, 0.6246], ["O", 0.5782, 0.8751, 0.7461], ["Y", 0.3387, 0.3388, 0.6534]]}, "structure_after_r2scan": {"lattice_angstrom": [[9.228, 5.328, 0.0], [-9.228, 5.328, 0.0], [0.0, 0.0, 46.453]], "sites_fractional": [["Si", 0.9996, 0.5013, 0.5904], ["Si", 0.1645, 0.8314, 0.5902], ["Si", 0.0007, 0.9998, 0.5906], ["Si", 0.1665, 0.3334, 0.5895], ["Si", 0.3336, 0.6664, 0.5905], ["Si", 0.3354, 0.1665, 0.589], ["Si", 0.5006, 0.4989, 0.5894], ["Si", 0.6665, 0.8325, 0.5898], ["Si", 0.4998, 0.9985, 0.5902], ["Si", 0.6674, 0.3323, 0.5907], ["Si", 0.8305, 0.6664, 0.5923], ["Si", 0.8338, 0.1649, 0.5896], ["C", 0.1665, 0.6664, 0.5768], ["C", 0.3326, 0.9979, 0.5767], ["C", 0.1677, 0.1668, 0.5764], ["C", 0.3336, 0.5001, 0.5765], ["C", 0.4999, 0.8329, 0.5766], ["C", 0.5015, 0.3328, 0.5764], ["C", 0.6667, 0.6663, 0.5768], ["C", 0.834, 0.999, 0.5766], ["C", 0.6666, 0.1652, 0.5767], ["C", 0.8328, 0.5008, 0.5774], ["C", 0.9984, 0.8317, 0.5773], ["C", 0.9996, 0.3341, 0.5767], ["Si", 0.1663, 0.6665, 0.536], ["Si", 0.3331, 0.9993, 0.5359], ["Si", 0.1668, 0.1667, 0.5358], ["Si", 0.3334, 0.5001, 0.5359], ["Si", 0.4999, 0.8332, 0.536], ["Si", 0.5004, 0.3333, 0.5358], ["Si", 0.667, 0.6666, 0.5361], ["Si", 0.8334, 0.9997, 0.5359], ["Si", 0.6665, 0.1662, 0.536], ["Si", 0.8332, 0.5004, 0.5364], ["Si", 0.9993, 0.8326, 0.5363], ["Si", 0.9998, 0.3336, 0.5359], ["C", 0.1667, 0.5, 0.5223], ["C", 0.3333, 0.8333, 0.5223], ["C", 0.1667, 1.0, 0.5223], ["C", 0.3333, 0.3333, 0.5223], ["C", 0.5, 0.6667, 0.5223], ["C", 0.5, 0.1667, 0.5223], ["C", 0.6667, 0.5, 0.5223], ["C", 0.8333, 0.8333, 0.5223], ["C", 0.6667, 1.0, 0.5223], ["C", 0.8333, 0.3333, 0.5223], ["C", 0.0, 0.6667, 0.5223], ["C", 0.0, 0.1667, 0.5223], ["Si", 0.1667, 0.5, 0.4815], ["Si", 0.3333, 0.8333, 0.4815], ["Si", 0.1667, 1.0, 0.4815], ["Si", 0.3333, 0.3333, 0.4815], ["Si", 0.5, 0.6667, 0.4815], ["Si", 0.5, 0.1667, 0.4815], ["Si", 0.6667, 0.5, 0.4815], ["Si", 0.8333, 0.8333, 0.4815], ["Si", 0.6667, 1.0, 0.4815], ["Si", 0.8333, 0.3333, 0.4815], ["Si", 0.0, 0.6667, 0.4815], ["Si", 0.0, 0.1667, 0.4815], ["C", 0.1667, 0.6667, 0.468], ["C", 0.3333, 0.0, 0.468], ["C", 0.1667, 0.1667, 0.468], ["C", 0.3333, 0.5, 0.468], ["C", 0.5, 0.8333, 0.468], ["C", 0.5, 0.3333, 0.468], ["C", 0.6667, 0.6667, 0.468], ["C", 0.8333, 0.0, 0.468], ["C", 0.6667, 0.1667, 0.468], ["C", 0.8333, 0.5, 0.468], ["C", 0.0, 0.8333, 0.468], ["C", 0.0, 0.3333, 0.468], ["Si", 0.1667, 0.6667, 0.4273], ["Si", 0.3333, 0.0, 0.4273], ["Si", 0.1667, 0.1667, 0.4273], ["Si", 0.3333, 0.5, 0.4273], ["Si", 0.5, 0.8333, 0.4273], ["Si", 0.5, 0.3333, 0.4273], ["Si", 0.6667, 0.6667, 0.4273], ["Si", 0.8333, 0.0, 0.4273], ["Si", 0.6667, 0.1667, 0.4273], ["Si", 0.8333, 0.5, 0.4273], ["Si", 0.0, 0.8333, 0.4273], ["Si", 0.0, 0.3333, 0.4273], ["C", 1.0, 0.5, 0.4139], ["C", 0.1667, 0.8333, 0.4139], ["C", 0.0, 0.0, 0.4139], ["C", 0.1667, 0.3333, 0.4139], ["C", 0.3333, 0.6667, 0.4139], ["C", 0.3333, 0.1667, 0.4139], ["C", 0.5, 0.5, 0.4139], ["C", 0.6667, 0.8333, 0.4139], ["C", 0.5, 1.0, 0.4139], ["C", 0.6667, 0.3333, 0.4139], ["C", 0.8333, 0.6667, 0.4139], ["C", 0.8333, 0.1667, 0.4139], ["Si", 1.0, 0.5, 0.3731], ["Si", 0.1667, 0.8333, 0.3731], ["Si", 0.0, 0.0, 0.3731], ["Si", 0.1667, 0.3333, 0.3731], ["Si", 0.3333, 0.6667, 0.3731], ["Si", 0.3333, 0.1667, 0.3731], ["Si", 0.5, 0.5, 0.3731], ["Si", 0.6667, 0.8333, 0.3731], ["Si", 0.5, 1.0, 0.3731], ["Si", 0.6667, 0.3333, 0.3731], ["Si", 0.8333, 0.6667, 0.3731], ["Si", 0.8333, 0.1667, 0.3731], ["C", 0.1667, 0.6667, 0.3595], ["C", 0.3333, 0.0, 0.3595], ["C", 0.1667, 0.1667, 0.3595], ["C", 0.3333, 0.5, 0.3595], ["C", 0.5, 0.8333, 0.3595], ["C", 0.5, 0.3333, 0.3595], ["C", 0.6667, 0.6667, 0.3595], ["C", 0.8333, 0.0, 0.3595], ["C", 0.6667, 0.1667, 0.3595], ["C", 0.8333, 0.5, 0.3595], ["C", 0.0, 0.8333, 0.3595], ["C", 0.0, 0.3333, 0.3595], ["H", 0.1667, 0.6667, 0.3365], ["H", 0.3333, 0.0, 0.3365], ["H", 0.1667, 0.1667, 0.3365], ["H", 0.3333, 0.5, 0.3365], ["H", 0.5, 0.8333, 0.3365], ["H", 0.5, 0.3333, 0.3365], ["H", 0.6667, 0.6667, 0.3365], ["H", 0.8333, 0.0, 0.3365], ["H", 0.6667, 0.1667, 0.3365], ["H", 0.8333, 0.5, 0.3365], ["H", 0.0, 0.8333, 0.3365], ["H", 0.0, 0.3333, 0.3365], ["Si", 0.9998, 0.4983, 0.998], ["Si", 0.1603, 0.8261, 0.9998], ["Si", 0.0009, 0.9988, 0.9995], ["Si", 0.1645, 0.3318, 0.9997], ["Si", 0.3329, 0.6656, 0.9996], ["Si", 0.3333, 0.1732, 0.0016], ["Si", 0.501, 0.5023, 0.0008], ["Si", 0.6685, 0.8324, 0.9996], ["Si", 0.5042, 0.0021, 0.001], ["Si", 0.6684, 0.3368, 0.0001], ["Si", 0.8332, 0.6661, 0.9982], ["Si", 0.8331, 0.1653, 0.9999], ["C", 0.1663, 0.6644, 0.0129], ["C", 0.3317, 0.9991, 0.0119], ["C", 0.1647, 0.1664, 0.014], ["C", 0.3325, 0.4995, 0.0132], ["C", 0.5004, 0.8331, 0.0132], ["C", 0.5025, 0.3363, 0.0141], ["C", 0.6688, 0.6669, 0.0133], ["C", 0.8343, 0.9993, 0.0132], ["C", 0.6679, 0.1692, 0.0136], ["C", 0.8352, 0.5016, 0.0126], ["C", 0.9984, 0.8315, 0.013], ["C", 0.9992, 0.3333, 0.013], ["Si", 0.1663, 0.6658, 0.0539], ["Si", 0.3326, 0.9993, 0.0538], ["Si", 0.1657, 0.1666, 0.0543], ["Si", 0.3328, 0.4998, 0.054], ["Si", 0.5, 0.833, 0.0541], ["Si", 0.5009, 0.3342, 0.0545], ["Si", 0.6676, 0.6667, 0.054], ["Si", 0.8337, 0.9998, 0.0539], ["Si", 0.6672, 0.1674, 0.0543], ["Si", 0.8338, 0.5005, 0.0537], ["Si", 0.9991, 0.8326, 0.0539], ["Si", 0.9998, 0.3335, 0.0538], ["C", 0.1667, 0.5, 0.0676], ["C", 0.3333, 0.8333, 0.0676], ["C", 0.1667, 1.0, 0.0676], ["C", 0.3333, 0.3333, 0.0676], ["C", 0.5, 0.6667, 0.0676], ["C", 0.5, 0.1667, 0.0676], ["C", 0.6667, 0.5, 0.0676], ["C", 0.8333, 0.8333, 0.0676], ["C", 0.6667, 1.0, 0.0676], ["C", 0.8333, 0.3333, 0.0676], ["C", 0.0, 0.6667, 0.0676], ["C", 0.0, 0.1667, 0.0676], ["Si", 0.1667, 0.5, 0.1084], ["Si", 0.3333, 0.8333, 0.1084], ["Si", 0.1667, 1.0, 0.1084], ["Si", 0.3333, 0.3333, 0.1084], ["Si", 0.5, 0.6667, 0.1084], ["Si", 0.5, 0.1667, 0.1084], ["Si", 0.6667, 0.5, 0.1084], ["Si", 0.8333, 0.8333, 0.1084], ["Si", 0.6667, 1.0, 0.1084], ["Si", 0.8333, 0.3333, 0.1084], ["Si", 0.0, 0.6667, 0.1084], ["Si", 0.0, 0.1667, 0.1084], ["C", 0.1667, 0.6667, 0.122], ["C", 0.3333, 0.0, 0.122], ["C", 0.1667, 0.1667, 0.122], ["C", 0.3333, 0.5, 0.122], ["C", 0.5, 0.8333, 0.122], ["C", 0.5, 0.3333, 0.122], ["C", 0.6667, 0.6667, 0.122], ["C", 0.8333, 0.0, 0.122], ["C", 0.6667, 0.1667, 0.122], ["C", 0.8333, 0.5, 0.122], ["C", 0.0, 0.8333, 0.122], ["C", 0.0, 0.3333, 0.122], ["Si", 0.1667, 0.6667, 0.1626], ["Si", 0.3333, 0.0, 0.1626], ["Si", 0.1667, 0.1667, 0.1626], ["Si", 0.3333, 0.5, 0.1626], ["Si", 0.5, 0.8333, 0.1626], ["Si", 0.5, 0.3333, 0.1626], ["Si", 0.6667, 0.6667, 0.1626], ["Si", 0.8333, 0.0, 0.1626], ["Si", 0.6667, 0.1667, 0.1626], ["Si", 0.8333, 0.5, 0.1626], ["Si", 0.0, 0.8333, 0.1626], ["Si", 0.0, 0.3333, 0.1626], ["C", 1.0, 0.5, 0.176], ["C", 0.1667, 0.8333, 0.176], ["C", 0.0, 0.0, 0.176], ["C", 0.1667, 0.3333, 0.176], ["C", 0.3333, 0.6667, 0.176], ["C", 0.3333, 0.1667, 0.176], ["C", 0.5, 0.5, 0.176], ["C", 0.6667, 0.8333, 0.176], ["C", 0.5, 1.0, 0.176], ["C", 0.6667, 0.3333, 0.176], ["C", 0.8333, 0.6667, 0.176], ["C", 0.8333, 0.1667, 0.176], ["Si", 1.0, 0.5, 0.2168], ["Si", 0.1667, 0.8333, 0.2168], ["Si", 0.0, 0.0, 0.2168], ["Si", 0.1667, 0.3333, 0.2168], ["Si", 0.3333, 0.6667, 0.2168], ["Si", 0.3333, 0.1667, 0.2168], ["Si", 0.5, 0.5, 0.2168], ["Si", 0.6667, 0.8333, 0.2168], ["Si", 0.5, 1.0, 0.2168], ["Si", 0.6667, 0.3333, 0.2168], ["Si", 0.8333, 0.6667, 0.2168], ["Si", 0.8333, 0.1667, 0.2168], ["C", 0.1667, 0.6667, 0.2304], ["C", 0.3333, 0.0, 0.2304], ["C", 0.1667, 0.1667, 0.2304], ["C", 0.3333, 0.5, 0.2304], ["C", 0.5, 0.8333, 0.2304], ["C", 0.5, 0.3333, 0.2304], ["C", 0.6667, 0.6667, 0.2304], ["C", 0.8333, 0.0, 0.2304], ["C", 0.6667, 0.1667, 0.2304], ["C", 0.8333, 0.5, 0.2304], ["C", 0.0, 0.8333, 0.2304], ["C", 0.0, 0.3333, 0.2304], ["H", 0.1667, 0.6667, 0.2534], ["H", 0.3333, 0.0, 0.2534], ["H", 0.1667, 0.1667, 0.2534], ["H", 0.3333, 0.5, 0.2534], ["H", 0.5, 0.8333, 0.2534], ["H", 0.5, 0.3333, 0.2534], ["H", 0.6667, 0.6667, 0.2534], ["H", 0.8333, 0.0, 0.2534], ["H", 0.6667, 0.1667, 0.2534], ["H", 0.8333, 0.5, 0.2534], ["H", 0.0, 0.8333, 0.2534], ["H", 0.0, 0.3333, 0.2534], ["Mg", 0.0712, 0.5721, 0.7595], ["Mg", 0.3907, 0.7193, 0.8932], ["O", 0.157, 0.3567, 0.8542], ["O", 0.8631, 0.4976, 0.6901], ["O", 0.9734, 0.1382, 0.9038], ["O", 0.3472, 0.0169, 0.7351], ["O", 0.3203, 0.151, 0.8001], ["O", 0.0571, 0.3952, 0.7439], ["Y", 0.3232, 0.0091, 0.9439], ["O", 0.2354, 0.5335, 0.9096], ["Mg", 0.9618, 0.1774, 0.8461], ["Mg", 0.6779, 0.1818, 0.9438], ["O", 0.027, 0.5232, 0.8031], ["Mg", 0.8427, 0.4904, 0.9366], ["O", 0.5282, 0.8115, 0.683], ["O", 0.7332, 0.2148, 0.7426], ["Mg", 0.2128, 0.3597, 0.7519], ["O", 0.3341, 0.6646, 0.9637], ["O", 0.6689, 0.3223, 0.6257], ["O", 0.1652, 0.3343, 0.625], ["Y", 0.9957, 0.0049, 0.7123], ["Mg", 0.8513, 0.6381, 0.7175], ["O", 0.006, 0.9987, 0.964], ["O", 0.8329, 0.9352, 0.7439], ["O", 0.0237, 0.8175, 0.6992], ["O", 0.1983, 0.1795, 0.7347], ["O", 0.5421, 0.0309, 0.7954], ["Mg", 0.3311, 0.8289, 0.6491], ["O", 0.7537, 0.9838, 0.8578], ["O", 0.6602, 0.8224, 0.9647], ["O", 0.1512, 0.1308, 0.6741], ["Mg", 0.873, 0.3191, 0.8113], ["O", 0.3624, 0.7327, 0.7967], ["O", 0.0616, 0.0613, 0.8454], ["O", 0.6788, 0.6528, 0.7034], ["O", 0.8353, 0.6672, 0.962], ["Y", 0.5954, 0.6622, 0.6577], ["Mg", 0.0691, 0.0364, 0.887], ["O", 0.7134, 0.5108, 0.9067], ["O", 0.0116, 0.0086, 0.6255], ["Y", 0.53, 0.8769, 0.8294], ["Mg", 0.1741, 0.0034, 0.6457], ["O", 0.4963, 0.9969, 0.6262], ["O", 0.8747, 0.8235, 0.904], ["O", 0.0107, 0.3335, 0.67], ["O", 0.8814, 0.5724, 0.7559], ["Mg", 0.3411, 0.448, 0.8754], ["O", 0.1817, 0.9743, 0.9076], ["O", 0.4675, 0.2919, 0.6855], ["Mg", 0.5364, 0.3552, 0.8889], ["O", 0.681, 0.1883, 0.6757], ["O", 0.147, 0.8139, 0.9638], ["O", 0.3403, 0.1904, 0.9667], ["Mg", 0.5076, 0.1718, 0.6493], ["O", 0.5, 0.4941, 0.6247], ["Y", 0.5099, 0.1946, 0.8206], ["Y", 0.9137, 0.3383, 0.7087], ["O", 0.5854, 0.7983, 0.91], ["Mg", 0.8822, 0.6563, 0.8825], ["Mg", 0.3401, 0.1677, 0.7595], ["Mg", 0.9987, 0.8438, 0.9389], ["O", 0.7904, 0.263, 0.9102], ["O", 0.3569, 0.8529, 0.9156], ["Mg", 0.3866, 0.8762, 0.7623], ["O", 0.4212, 0.3153, 0.8542], ["O", 0.8729, 0.3029, 0.8534], ["O", 0.4363, 0.4409, 0.9122], ["Mg", 0.1769, 0.5097, 0.6508], ["Y", 0.9836, 0.6625, 0.6581], ["O", 0.3298, 0.6686, 0.6256], ["Mg", 0.9928, 0.16, 0.9458], ["Y", 0.6709, 0.9958, 0.656], ["O", 0.6681, 0.3409, 0.9641], ["O", 0.8374, 0.1637, 0.6252], ["Y", 0.6584, 0.659, 0.9305], ["O", 0.8411, 0.016, 0.6844], ["O", 0.2945, 0.4243, 0.794], ["Mg", 0.2881, 0.1256, 0.7011], ["Mg", 0.3681, 0.0107, 0.8878], ["O", 0.5333, 0.3281, 0.7434], ["Mg", 0.7076, 0.154, 0.8742], ["Mg", 0.495, 0.337, 0.9437], ["Mg", 0.2189, 0.8316, 0.7074], ["O", 0.8721, 0.6951, 0.8395], ["O", 0.1598, 0.3266, 0.9644], ["Mg", 0.1659, 0.6544, 0.9363], ["O", 0.7185, 0.3687, 0.8038], ["O", 0.164, 0.8321, 0.6264], ["Mg", 0.8361, 0.3298, 0.6471], ["O", 0.8284, 0.1603, 0.9649], ["O", 0.2387, 0.7166, 0.7381], ["Y", 0.0084, 0.3912, 0.8925], ["O", 0.8259, 0.6672, 0.6278], ["Y", 0.5535, 0.1663, 0.7136], ["O", 0.8927, 0.1464, 0.8054], ["O", 0.6663, 0.8207, 0.8023], ["Mg", 0.7155, 0.3775, 0.7616], ["O", 0.3906, 0.5263, 0.7353], ["O", 0.0033, 0.5966, 0.9064], ["O", 0.9989, 0.5039, 0.6264], ["Mg", 0.317, 0.4778, 0.9422], ["Mg", 0.3391, 0.644, 0.706], ["Y", 0.7385, 0.0357, 0.7696], ["Mg", 0.7824, 0.9429, 0.8974], ["Mg", 0.8756, 0.5751, 0.8075], ["O", 0.5157, 0.0088, 0.9649], ["Mg", 0.6699, 0.8393, 0.7148], ["O", 0.3357, 0.9966, 0.6755], ["O", 0.4995, 0.5025, 0.9652], ["Y", 0.8595, 0.8864, 0.8275], ["Mg", 0.5034, 0.4564, 0.7141], ["Y", 0.2205, 0.5357, 0.8211], ["Y", 0.4851, 0.6533, 0.7729], ["Mg", 0.5041, 0.8387, 0.9451], ["O", 0.3692, 0.5185, 0.6762], ["O", 0.509, 0.0514, 0.8576], ["O", 0.4876, 0.1838, 0.9148], ["O", 0.1968, 0.6782, 0.677], ["Mg", 0.2485, 0.2469, 0.8259], ["O", 0.342, 0.164, 0.6248], ["O", 0.3938, 0.661, 0.8546], ["O", 0.0011, 0.5046, 0.9628], ["Mg", 0.9992, 0.1582, 0.6508], ["O", 0.6641, 0.833, 0.6252], ["O", 0.547, 0.8497, 0.7467], ["Y", 0.3307, 0.3324, 0.6533]]}, "definitions": "The barrier for holes is the channel's valence edge less the insulator's, and that for electrons is the insulator's conduction edge less the channel's. By our own rule, the glass's valence edge passes over one filled level for every 20 anions, which in oxides usually puts it 0.2 to 0.7 eV under the highest, and with nitrogen can put it further. Its conduction edge passes over up to as many empty levels that are spread over fewer than ten atoms.", "run_times": ["r²SCAN and HSE06 on the channel's crystal (8 atoms): 8 s on 16 vCPUs (Intel Xeon).", "melt, quench and vibrations of the glass with PET-MAD, 6 runs (116 atoms): 1,567 to 2,259 s each on 4 vCPUs (AMD EPYC).", "r²SCAN relaxation of the glass in the DFT code, 6 runs (116 atoms): 139 to 597 s each on 16 vCPUs (AMD EPYC, Intel Xeon).", "levels of the glass in the DFT code, once with HSE06 and twice with dielectric-dependent PBE0, 6 runs (116 atoms): 293 to 658 s each on 16 vCPUs (AMD EPYC, Intel Xeon).", "melt and quench of the insulator on the channel with PET-MAD, 10 runs (294 atoms): 910 to 2,011 s each on 16 vCPUs (AMD EPYC, Intel Xeon).", "r²SCAN relaxation of the stack in the DFT code, 10 runs (390 atoms): 191 to 438 s each on 16 vCPUs (AMD EPYC, Intel Xeon)."]}